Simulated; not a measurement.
{"formula": "MgCo2IrC", "space_group": "P4/mmm", "property": "magnetic moments under pressure", "method": {"name": "r²SCAN, from cells of slightly less and more volume with the shape and atoms relaxed, at 0 K", "program": "dft", "known_error": "In our tests of r²SCAN on three strongly magnetic metals, the net moment's fall with pressure was within 12% of the measured one in two of them, but three times too small in YFe₂, and in 29 crystals whose d ln m/d ln V was 1 or more, another meta-GGA found no magnetic order in half, and typically differed by a factor of two in the rest."}, "notes": ["The values leave out spin–orbit coupling.", "The remaining notes are on the crystal's structure and ground state.", "r²SCAN puts the magnetic metals Cr, Fe and Co too low in energy beside many of their compounds, so one that has been made can seem unstable, most of all where that element is among its competing phases.", "r²SCAN can give a metal moments that are too large, or that the real one lacks, and can choose the wrong order."], "values": {"log_moment_slope_with_log_volume": 1.5, "hydrostatic_bulk_modulus_GPa": 186}, "structure": {"cell": {"a": 3.854, "c": 3.993}, "sites": [["Mg", "1a", 0, 0, 0], ["Co", "2e", 0, 0.5, 0.5], ["Ir", "1c", 0.5, 0.5, 0], ["C", "1d", 0.5, 0.5, 0.5]], "relaxed_in": "r²SCAN", "starting_structure": "a calculated one from the Alexandria database"}, "ground_state": {"method": "r²SCAN", "program": "dft", "energy_above_hull_meV_per_atom": 107, "magnetic_order": "antiferromagnetic"}, "notes_on_the_results": {"notes": ["With 2% less and more volume (steps of 0.02 in ln V), and the shape and atoms relaxed, in the same magnetic order, the pressure changes by +3.88 and −3.55 GPa, which is a bulk modulus of 186 GPa. Each 1% of volume changes a by 0.39% and c by 0.23%.", "The integral of the spin density's size, which is 0.68 μB per atom, changes by −3.10% when squeezed and by +2.90% when stretched, so d ln m/d ln V is 1.50."]}, "run_times": {"this_property": ["r²SCAN relaxation in a fixed cell, 5 runs (10 atoms, 810 k-points, spin-polarised, 1 step): 13 to 23 s each on 16 vCPUs (Intel Xeon), summing to 90 s."]}}